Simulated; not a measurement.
{"formula": "Na2Se2", "space_group": "P6_3/mmc", "property": "lattice thermal conductivity", "of": {"temperature_K": 600}, "method": {"name": "the phonons' Boltzmann equation with three-phonon, four-phonon and isotope scattering, and wave-like tunnelling between branches, on forces from r²SCAN+rVV10", "program": "The DFT code, phono3py 4.13 and FourPhonon 1.3, with our own scripts for the force constants", "known_error": "In our tests near 300 K, some in PBEsol, crystals that were too anharmonic for this method or had imaginary modes came out at 0.3 to 4 times the measured value."}, "notes": ["An element's sites are numbered in the order in which the structure lists them.", "Wavevectors q are in the reciprocal axes of the conventional cell."], "caution": "Some of these results are doubtful; see the notes after them.", "values": {"conductivity_W_per_m_K": null}, "structure": {"cell": {"a": 4.626, "c": 10.668}, "sites": [["Na", "2a", 0, 0, 0], ["Na", "2c", "1/3", "2/3", 0.25], ["Se", "4f", "1/3", "2/3", 0.6354]], "relaxed_in": "r²SCAN+rVV10", "starting_structure": "a calculated one from the Materials Project"}, "ground_state": {"method": "r²SCAN+rVV10", "program": "dft", "energy_above_hull_meV_per_atom": 0, "magnetic_order": "none"}, "notes_on_the_results": {"notes": ["The conductivity isn't settled, since in displacements as large as thermal motion's at 600 K the cubic forces are 40.1% of the harmonic ones, and we trust force constants of the lattice at rest only up to 30%. The fitted force constants give no imaginary phonon.", "Its phonons' widths are on average 16.6% of their frequencies, counting none as over 100%, where we trust this perturbation theory only up to 8%. The solution itself came to 0.68 W/(m K), as a mean over directions. That and the figures below may be far off, and count as no values. In our tests, crystals that were too anharmonic mostly came out at 0.4 to 0.9 times their measured conductivities, but CuI at 4 times. The force constants were fitted to the forces in 78 randomly displaced supercells, with Born charges found by perturbation theory with r²SCAN.", "By direction, the solution came to 0.74 W/(m K) in the plane of a and b, and 0.58 along c.", "The heat capacity is 1.66 MJ/(m³ K). In displacements as large as classical thermal motion's, the cubic forces are 40% of the harmonic ones. The strongest bonds set that figure, which says little of a loosely held atom. Over all the modes, most of which carry little heat, the phonons' widths are on average 16.6% of their frequencies. Four-phonon collisions make 22% of the scattering of those that carry the heat.", "Half of the heat is carried by phonons below 43 cm⁻¹, and nine tenths below 84, in a spectrum that reaches 252 and whose widest gap runs from 221 to 245. Half is carried by free paths of over 4.0 nm, in modes that hold 1.9% of the heat capacity. Half is carried by phonons that are faster than 1.8 km/s, and half by those that live longer than 2.2 ps. These medians follow whichever modes still carry the heat, so more scattering can raise them.", "By frequency, 17% of the heat is carried below 20 cm⁻¹, and from there, in steps of 10 cm⁻¹, the shares are 18, 11, 14, 14, 8, 6, 5 and 3%, with 4% above 100. By branch, counted from the lowest at each wavevector, the first 6 carry 24, 23, 24, 7, 6 and 6%, and the other 18 together 12%.", "These are the 8 modes with the largest shares of the heat on this mesh of 1,575 wavevectors, each with its number of equivalent wavevectors, its frequency, speed and lifetime, and their joint share: branch 3 at q = (1/15, 0, 0), ×6, 21 cm⁻¹, 3.7 km/s, 15 ps, 5.7%; branch 1 at q = (1/15, 0, 0), ×6, 10 cm⁻¹, 1.8 km/s, 56 ps, 5.2%; branch 2 at q = (1/15, 0, 1/7), ×12, 17 cm⁻¹, 2.3 km/s, 14 ps, 3.6%; branch 3 at q = (1/15, 0, 1/7), ×12, 25 cm⁻¹, 3.4 km/s, 5.8 ps, 3.1%; branch 3 at q = (0, 0, 1/7), ×2, 17 cm⁻¹, 3.8 km/s, 21 ps, 2.5%; branch 1 at q = (1/15, 0, 1/7), ×12, 13 cm⁻¹, 1.8 km/s, 9.6 ps, 1.4%; branch 1 at q = (1/15, 1/15, 1/7), ×12, 20 cm⁻¹, 1.9 km/s, 7.7 ps, 1.1%; branch 2 at q = (1/15, 0, 2/7), ×12, 24 cm⁻¹, 2.3 km/s, 5.7 ps, 1.1%. The modes nearest Γ also stand for the longer waves that the mesh misses, so their shares, and those of the lowest frequencies, depend on the mesh. The four-phonon rates are sampled at random, so the lifetime and share of a mode that is scattered mostly that way can be far off.", "It would be 24% higher without four-phonon scattering, the same with one isotope of each element, and the same by relaxation times. Tunnelling between modes gives 23% of it, or 0.16 W/(m K), which is left out of the shares of the heat above. Our own correction for the longest sound waves, which phono3py's mesh samples poorly, gives 8% of the conductivity. In grains of 100 nm, whose walls scatter every phonon, it is 0.62 W/(m K), or 91% as much. That includes 0.16 W/(m K) of tunnelling, which was calculated again with the walls' scattering added to the modes' widths. Of the heat in those grains, tunnelling aside, half is carried below 47 cm⁻¹ and nine tenths below 86, and the lowest three branches carry 67%. With tunnelling, the conductivity within such a grain is 0.66 W/(m K) along a, 0.66 along b and 0.53 along c. Tunnelling isn't calculated again for the mean values without four-phonon scattering and with one isotope of each element, but is held at 0.16 W/(m K).", "By the fitted force constants, the lowest optical mode at Γ is 47 cm⁻¹, moving the atoms mostly perpendicular to c, with 88% of its kinetic energy on Se and 12% on Na (12% on Na2); and the lowest mode of the waves that double the cell, at A, is 29 cm⁻¹, moving the atoms mostly perpendicular to c, with 80% of its kinetic energy on Se and 20% on Na (11% on Na2). Under 40 cm⁻¹ the fit can be off by tens of cm⁻¹, and can hide a weak instability. A mode can be low because its atoms are heavy, so these shares needn't show which atom is held most loosely.", "At 600 K its phonons are strongly damped. Heat then also shifts their frequencies, which is left out, and can change the value by a third or more.", "A separate calculation of its harmonic spectrum, by frozen waves, found no imaginary mode at its own wavevectors.", "The remaining notes are on the crystal's structure and ground state.", "Only estimates put some other structures of this formula higher, so one may still be lower. They rest partly on a stored DFT result in the DFT code's r²SCAN, shifted by a fit to the scale of the DFT code's r²SCAN+rVV10, and partly on a structure that a learned potential relaxed, and DFT didn't.", "At its size, the gap in r²SCAN+rVV10 is typically 20 to 40% too narrow, by our tests, and can be under half the real one."]}, "run_times": {"this_property": ["Drawing of randomly displaced supercells: 1 s on 4 vCPUs (AMD EPYC).", "r²SCAN+rVV10 single point, 80 runs: from 5 s (32 atoms, 2×2×2 k-mesh) to 27 s (40 atoms, 30 k-points) on 16 vCPUs (AMD EPYC), summing to 14 min.", "r²SCAN+rVV10 single point, 2 runs (24 atoms, 2×2×2 k-mesh): 13 to 15 s each on 4 vCPUs (AMD EPYC).", "r²SCAN DFPT permittivity and Born charges with their ground state (8 atoms, 147 k-points, further k-points of its own for the field's response): 29 s on 16 vCPUs (AMD EPYC).", "phono3py and FourPhonon, phonon Boltzmann transport with three-phonon scattering and randomly sampled four-phonon processes, after a fit of force constants to given forces (8 atoms, 1,575 three-phonon q-points): 2.4 min on 16 vCPUs (AMD EPYC).", "Together these used 4.5 vCPU-hours."]}}